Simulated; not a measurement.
{"formula": "Y3NiGa3Ge2", "space_group": "P-62m", "property": "orbital make-up of the electronic states", "method": {"name": "r²SCAN, with Löwdin's projections of the states", "program": "our DFT code", "known_error": "In our tests on 61 crystals, our DFT code and VASP agreed within 0.05 eV on a centre and 1 point on a share nine times in ten, but another choice of orbitals often changes a share by 10 to 60% of itself, and typically moves a centre by 0.1 eV, or by 0.3 for an early metal's d and 0.7 for a metal's p."}, "notes": ["Our DFT code projects the states on free atoms' orbitals, made orthogonal by Löwdin's method, and our own script averages over energy, so counts and shares are approximate.", "A shell's centre is the mean energy of the middle 80% of its filled states, over all its element's atoms, and its marks are the means around their 10% and 90% points. Its count includes its share of the bonds, so a formally empty shell has one too.", "Energies are from the Fermi level, and states are counted down to −12 eV, or −17 for Y 4d, Ga 4s, Ga 4p, Ge 4s and Ge 4p. A shell may have gaps between its marks, so its centre is a mean and needn't be a level. Weight in a distant band can pull a mark far out, and the centre too.", "Densities of states are of both spins, and are converged to about 5%, except beside narrow peaks and in dips. Those at the Fermi level are averaged over about 0.1 eV, so beside a steep edge they take in its tail.", "The rest of the states lies in shells that aren't named, such as most elements' outer s, or in no orbital, as between the atoms. Most metals' empty p shells aren't projected on, so their neighbours' counts and shares take in part of that weight.", "The d shell of Y is wide enough to take in part of the neighbours' states, so its weight in the filled states and at the Fermi level can be too high."], "values": {"filled_shells": {"Y 4d": {"electrons_per_atom": 2.2, "centre_eV": -2.79, "lower_mark_eV": -7.8, "upper_mark_eV": -0.5}, "Ni 3d": {"electrons_per_atom": 8.8, "centre_eV": -2.25, "lower_mark_eV": -3.1, "upper_mark_eV": -1.3}, "Ga 4s": {"electrons_per_atom": 1.1, "centre_eV": -6.88, "lower_mark_eV": -10.0, "upper_mark_eV": -2.4}, "Ga 4p": {"electrons_per_atom": 2.2, "centre_eV": -3.61, "lower_mark_eV": -8.5, "upper_mark_eV": -1.1}, "Ge 4s": {"electrons_per_atom": 1.3, "centre_eV": -8.99, "lower_mark_eV": -10.4, "upper_mark_eV": -4.7}, "Ge 4p": {"electrons_per_atom": 2.9, "centre_eV": -2.98, "lower_mark_eV": -6.2, "upper_mark_eV": -1.4}}, "states_at_the_fermi_level_per_eV_per_atom": 0.44, "mean_states_per_eV_per_atom_in_ranges_from_the_fermi_level": {"−1.5 to 0 eV": 0.37, "−0.3 to 0 eV": 0.41, "0 to 0.3 eV": 0.49, "0 to 1.5 eV": 0.48}, "shares_at_the_fermi_level_percent": {"Y 4d": 42, "Ni 3d": 19, "Ga 4p": 17, "Ge 4p": 11, "Ga 4s": 5, "Ge 4s": 2, "the rest": 4}, "states_at_the_fermi_level_per_eV_per_atom_of_its_element": {"Y 4d": 0.56, "Ni 3d": 0.77, "Ga 4s": 0.069, "Ga 4p": 0.22, "Ge 4s": 0.031, "Ge 4p": 0.21}}, "structure": {"cell": {"a": 6.952, "c": 4.132}, "sites": [["Y", "3f", 0.3993, 0, 0], ["Ni", "1a", 0, 0, 0], ["Ga", "3g", 0.7728, 0, 0.5], ["Ge", "2d", "1/3", "2/3", 0.5]], "relaxed_in": "r²SCAN", "starting_structure": "a calculated one from the Alexandria database"}, "ground_state": {"method": "r²SCAN", "program": "our DFT code", "energy_above_hull_meV_per_atom": 26, "magnetic_order": "none"}, "notes_on_the_results": {"notes": ["Within 1.5 eV of the Fermi level the density of states, per eV and atom and averaged over about 0.1 eV, is highest (0.68) at the lower end of that range. Within 1.5 eV of the Fermi level it is lowest (0.17) at −0.65 eV."]}, "run_times": {"this_property": ["Our DFT code, r²SCAN single point with density of states (9 atoms, 324 k-points, 1,936-point k-mesh for the density of states): 14 s on 16 vCPUs (AMD EPYC)."]}}